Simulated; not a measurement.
{"formula": "CaPt3O6", "space_group": "Cmmm", "property": "doping limits", "method": {"name": "r²SCAN supercells of the charged native defects, at one k-point, corrected for their size, and set against HSE06's band edges", "program": "VASP 6.6.1, with our DFT code for the band edges and the permittivity, and pydefect 0.10.1 for the correction", "known_error": "Where two crystals' limits differed by 0.75 eV or more, the one with the lower value had reached the higher measured carrier density in 26 of 26 p-type pairs, mostly against three oxides, and 36 of 47 n-type ones, and in wide gaps the limits can be too hopeful by 0.7 eV or more."}, "notes": ["A limit is the Fermi level at which the first of these native defects costs nothing, and says nothing of whether a dopant dissolves or is shallow."], "caution": "The crystal's structure or ground state is in some doubt; see the notes after the results.", "values": {"host_band_gap_eV": 1.11, "p_type_limit_above_valence_band_eV": -1.14, "n_type_limit_below_conduction_band_eV": -0.05, "growth_for_these_limits": "the best for each doping"}, "structure": {"cell": {"a": 7.228, "b": 10.181, "c": 3.228}, "sites": [["Ca", "2a", 0, 0, 0], ["Pt", "2b", 0.5, 0, 0], ["Pt", "4f", 0.25, 0.25, 0.5], ["O", "4j", 0, 0.1625, 0.5], ["O", "8p", 0.2059, 0.3699, 0]], "relaxed_in": "r²SCAN", "starting_structure": "a calculated one, made by putting other elements into a structure from the Materials Project or the Crystallography Open Database and relaxing it with the learned potential PET-OMat"}, "ground_state": {"method": "r²SCAN", "program": "our DFT code", "energy_above_hull_meV_per_atom": 0, "magnetic_order": "none"}, "notes_on_the_results": {"notes": ["The limits are from vacancies of Ca, Pt and O; the vacancy of a whole PtO₄ group; interstitial Ca, Pt and O; the antisites Ca on Pt, Ca on O, Pt on Ca, Pt on O, O on Ca and O on Pt. Net charges are in brackets, with any spin. The elements' usual charges are no guide here, so each is taken with its electrons paired at growing charges of both signs, up to one that is too great for it, and beyond 4 only as far as its ions' full charges lead. One that involves only Ca keeps its usual charge, though. Unpaired electrons are tried where one of those states has a level for them. A listed state needn't be the defect's stable one anywhere in the gap, and at a high charge may include carriers that the host traps beside it. A defect that rebuilds its bonds in a way that wasn't calculated may cost less, which would make a limit too hopeful. No group was calculated as an interstitial. The supercell has 80 atoms, and its images lie 9.7 Å apart. There, at one mean-value k-point, away from Γ, VASP relaxed 162 defect structures with PBEsol, and then, with r²SCAN, each defect's best at each charge that it held. A relaxation stops, often at its first step in the second functional, once it is predicted to gain under 4 meV more in the first or 8 meV in the second, and that gain is counted. One that runs out of steps may have up to 50 meV left. The size correction (after Kumagai and Oba) uses a static permittivity of 11.8 to 18.0 by axis, from our DFT code's perturbation theory with r²SCAN. That functional gives this crystal a direct gap of only 0.31 eV, so the permittivity is a rough one, from a coarse k-mesh that avoids the points of high symmetry.", "Aligned by the mean electrostatic potential, HSE06's valence-band top lies 0.46 eV below r²SCAN's, and its conduction-band bottom 0.39 eV above r²SCAN's, whose gap is 0.26 eV with the supercell's settings. These values leave out spin–orbit coupling, which narrows the ground state's gap by 0.04 eV. The chemical potentials are bounded by the crystal's competing phases, calculated in our DFT code with r²SCAN at 0 K, and by O₂ at 1000 K and 1 bar, with free energies from CODATA and the NIST-JANAF tables. Any lower form of its own formula is ignored.", "p-type limit: −1.14 eV, counted from the valence-band top into the gap, and so inside the band. Only with the Fermi level there would interstitial O (2+) cost nothing. This is in the growth that favours p-type doping most, with chemical potentials, counted from the elements at 0 K, of −5.52 eV for Ca, 0.00 eV for Pt and −1.15 eV for O, in equilibrium with elemental Pt and solid CaPtO₃ from the Materials Project.", "In that growth, with the Fermi level at the valence-band top, the formation energies, in the order in which the donors would pin it, are 2.29 eV for interstitial O (2+), 1.40 eV for Pt on Ca (+, spin 1/2), 6.70 eV for O on Ca (3+, spin 3/2), 4.82 eV for interstitial Ca (2+), 10.22 eV for interstitial Pt (4+), 5.79 eV for O on Ca (2+, spin 2), 7.12 eV for interstitial Pt (2+), 7.28 eV for Pt on O (2+), 8.20 eV for Ca on O (2+), 5.10 eV for O on Ca (+, spin 3/2), 5.60 eV for interstitial Ca (+, spin 1/2), 5.91 eV for Pt on O (+, spin 1/2), 6.35 eV for interstitial Pt (+, spin 1/2), 7.53 eV for the PtO₄ vacancy (+, spin 1/2) and 8.02 eV for Ca on O (+, spin 1/2). Where a defect costs more at a greater charge, by these energies it never takes that charge with the Fermi level in the gap. Interstitial O (2+) has 2 Pt at 1.92 Å.", "n-type limit: −0.05 eV, counted from the conduction-band bottom into the gap, and so inside the band. Only with the Fermi level there would Ca on Pt (2−) cost nothing. By HSE06's edges that is too near the edge to tell whether n-type doping is hindered. This is in the growth that favours n-type doping most, with chemical potentials, counted from the elements at 0 K, of −5.82 eV for Ca, 0.00 eV for Pt and −1.10 eV for O, in equilibrium with O₂ gas at 1000 K and 1 bar and elemental Pt.", "In that growth, with the Fermi level at the conduction-band bottom, the formation energies, in the order in which the acceptors would pin it, are 0.11 eV for Ca on Pt (2−), 0.43 eV for the Ca vacancy (2−), 0.82 eV for the Pt vacancy (2−), 2.60 eV for the Pt vacancy (4−), 2.69 eV for the Pt vacancy (3−, spin 1/2), 1.20 eV for the O vacancy (−, spin 1/2), 1.67 eV for the Ca vacancy (−, spin 1/2), 3.44 eV for O on Ca (2−), 4.03 eV for O on Pt (2−), 4.25 eV for the PtO₄ vacancy (2−), 4.31 eV for interstitial O (2−), 5.94 eV for interstitial Pt (2−), 6.05 eV for Pt on O (2−), 3.78 eV for O on Ca (−, spin 1/2), 4.18 eV for O on Pt (−, spin 1/2), 9.20 eV for Ca on O (2−), 5.50 eV for Pt on O (−, spin 1/2), 5.61 eV for the PtO₄ vacancy (−, spin 1/2), 6.17 eV for interstitial Pt (−, spin 1/2) and 8.31 eV for Ca on O (−, spin 1/2). Where a defect costs more at a greater charge, by these energies it never takes that charge with the Fermi level in the gap. For a lower form of Ca on O (2−) there is only a rough estimate from PBEsol, by which it would pin the Fermi level later. Ca on Pt (2−) has 6 O at 2.19 to 2.26 Å, where Pt had 6 O at 2.01 to 2.05 Å.", "The Pt vacancy (2+), the Pt vacancy (+), the O vacancy (2+), the O vacancy (+), the PtO₄ vacancy (2+), interstitial Pt (3+), interstitial O (4+), interstitial O (3+), Ca on Pt (2+), Ca on Pt (+), Ca on O (4+), Ca on O (3+), Pt on Ca (2+), Pt on O (4+), Pt on O (3+), O on Ca (4+), O on Pt (2+), O on Pt (+), the Pt vacancy (−) and Ca on Pt (−) are left out, since each doesn't hold that charge here, and takes electrons from the valence band or from distant atoms. Interstitial O (+), the O vacancy (2−), the PtO₄ vacancy (4−), the PtO₄ vacancy (3−), interstitial Pt (4−), interstitial Pt (3−), interstitial O (4−), interstitial O (−), interstitial O (3−), Ca on Pt (4−), Ca on Pt (3−), Ca on O (4−), Ca on O (3−), Pt on Ca (2−), Pt on Ca (−), Pt on O (4−), Pt on O (3−), O on Ca (4−), O on Ca (3−), O on Pt (4−) and O on Pt (3−) are left out, since each doesn't hold that charge here, and gives electrons to the conduction band or to distant atoms. Whether a defect holds a charge was tested only in PBEsol or r²SCAN, so a state that is left out might be held with the Fermi level between r²SCAN's band edge and HSE06's. Both limits lie beyond r²SCAN's own band edges, so such a state could pin the Fermi level sooner. A hole or an electron in a wide orbital that is made of a band's own states is taken to move with that band's edge from r²SCAN to HSE06. The formation energies above include that change, which is 1.37 eV for the PtO₄ vacancy (+, spin 1/2), 0.39 eV for interstitial Ca (+, spin 1/2), 0.91 eV for interstitial Pt (2+), 1.83 eV for interstitial Pt (4+), 0.46 eV for interstitial Pt (+, spin 1/2), 0.91 eV for Pt on O (2+), 0.46 eV for O on Ca (2+, spin 2), 0.91 eV for O on Ca (3+, spin 3/2), 0.46 eV for the Ca vacancy (−, spin 1/2), 0.46 eV for the PtO₄ vacancy (−, spin 1/2), 0.78 eV for interstitial O (2−), 1.56 eV for Ca on O (2−), 0.39 eV for Ca on O (−, spin 1/2) and 0.78 eV for Pt on O (2−). Far inside a band, a charge state that wasn't calculated can form first. So may one that the defect doesn't hold at the band's edge. Such a limit can therefore be too hopeful, by up to about 1 eV.", "The remaining notes are on the crystal's structure and ground state.", "In r²SCAN, a gap as narrow as this crystal's is often half the real one, or less."]}, "run_times": {"this_property": ["Our DFT code, r²SCAN single point (10 atoms, 105 k-points): 3 s on 4 vCPUs (Intel Xeon 6975P-C).", "Our DFT code, HSE06 single point with band energies (10 atoms, 150 k-points, bands at 4 k-points): 66 s on 16 vCPUs (AMD EPYC).", "Our DFT code, r²SCAN single point with band energies (10 atoms, 150 k-points, bands at 4 k-points): 8 s on 4 vCPUs (AMD EPYC).", "Our DFT code, r²SCAN DFPT permittivity and Born charges with their ground state (10 atoms, 105 k-points): 1.8 min on 16 vCPUs (AMD EPYC).", "Our DFT code, r²SCAN DFPT Γ-point phonons with their ground state (10 atoms, 105 k-points): 8.4 min on 16 vCPUs (AMD EPYC).", "pydefect, finite-size charge corrections, 203 runs: 2 to 4 s each on 4 vCPUs, summing to 8.0 min.", "Its runs, timed or not, include those on the perfect crystal, and any on an element, but not those behind its hull of competing phases."]}}